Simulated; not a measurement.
{"formula": "Cs13Nb2In6As10", "space_group": "P-1", "property": "orbital make-up of the electronic states", "method": {"name": "r²SCAN+rVV10, with Löwdin's projections of the states", "program": "our DFT code", "known_error": "In our tests on 61 crystals, our DFT code and VASP agreed within 0.05 eV on a centre and 1 point on a share nine times in ten, but another choice of orbitals often changes a share by 10 to 60% of itself, and typically moves a centre by 0.1 eV, or by 0.3 for an early metal's d and 0.7 for a metal's p."}, "notes": ["Our DFT code projects the states on free atoms' orbitals, made orthogonal by Löwdin's method, and our own script averages over energy, so counts and shares are approximate.", "A shell's centre is the mean energy of the middle 80% of its filled states, over all its element's atoms, and its marks are the means around their 10% and 90% points. Its count includes its share of the bonds, so a formally empty shell has one too.", "Energies are from the valence-band top, and states are counted down to −17 eV. A shell may have gaps between its marks, so its centre is a mean and needn't be a level. Weight in a distant band can pull a mark far out, and the centre too.", "The shares of the highest filled and the lowest empty state are means over any states that are degenerate with them. Those within 0.3 eV can differ, since a flatter band nearby can outweigh that state.", "The rest of the states lies in shells that aren't named, such as most elements' outer s, or in no orbital, as between the atoms. Most metals' empty p shells aren't projected on, so their neighbours' counts and shares take in part of that weight.", "The empty d shell of Cs isn't projected on, so the other atoms' shares take in part of that weight.", "These states are calculated without spin–orbit coupling, which would split Cs 5p and In 5p.", "The remaining notes are on the crystal's structure and ground state.", "r²SCAN+rVV10 can choose the wrong magnetic order, or give one to a crystal that really has none."], "caution": "The crystal's structure or ground state is in some doubt; see the notes after the results.", "structure": {"cell": {"a": 9.609, "b": 9.543, "c": 13.946, "alpha": 84.17, "beta": 81.87, "gamma": 65.58}, "sites": [["Cs", "1a", 0, 0, 0], ["Cs", "2i", 0.0081, 0.6287, 0.6419], ["Cs", "2i", 0.1949, 0.5749, 0.9152], ["Cs", "2i", 0.2363, 0.1875, 0.5875], ["Cs", "2i", 0.3456, 0.0788, 0.8845], ["Cs", "2i", 0.4099, 0.3503, 0.1683], ["Cs", "2i", 0.4229, 0.7298, 0.5742], ["Nb", "2i", 0.129, 0.7601, 0.2262], ["In", "2i", 0.1204, 0.9491, 0.4134], ["In", "2i", 0.2269, 0.0666, 0.1715], ["In", "2i", 0.4798, 0.6957, 0.2935], ["As", "2i", 0.0053, 0.6285, 0.1587], ["As", "2i", 0.0492, 0.9605, 0.7448], ["As", "2i", 0.2224, 0.6335, 0.3859], ["As", "2i", 0.3788, 0.0157, 0.3409], ["As", "2i", 0.3584, 0.7568, 0.1113]], "relaxed_in": "r²SCAN+rVV10", "starting_structure": "a measured one from the Crystallography Open Database"}, "values": {"filled_shells": {"Cs 5p": {"electrons_per_atom": 5.9, "centre_eV": -10.61, "lower_mark_eV": -11.2, "upper_mark_eV": -10.1}, "Nb 4d": {"electrons_per_atom": 4.2, "centre_eV": null, "lower_mark_eV": null, "upper_mark_eV": -1.7}, "In 5s": {"electrons_per_atom": 1.4, "centre_eV": -5.03, "lower_mark_eV": -8.7, "upper_mark_eV": -1.4}, "In 5p": {"electrons_per_atom": 1.8, "centre_eV": null, "lower_mark_eV": null, "upper_mark_eV": -1.3}, "As 4s": {"electrons_per_atom": 1.7, "centre_eV": -10.85, "lower_mark_eV": -12.0, "upper_mark_eV": -8.0}, "As 4p": {"electrons_per_atom": 4.0, "centre_eV": -2.66, "lower_mark_eV": -4.8, "upper_mark_eV": -1.5}}, "shares_within_0.3_eV_of_the_valence_band_top_percent": {"As 4p": 31, "In 5s": 29, "In 5p": 12, "Nb 4d": 8, "As 4s": 2, "the rest": 18}, "shares_within_0.3_eV_of_the_conduction_band_bottom_percent": {"As 4p": 22, "Nb 4d": 20, "In 5s": 13, "In 5p": 9, "As 4s": 3, "the rest": 33}, "shares_of_the_highest_filled_state_percent": {"As 4p": 31, "In 5s": 29, "In 5p": 13, "Nb 4d": 9, "As 4s": 1, "the rest": 18}, "shares_of_the_lowest_empty_state_percent": {"In 5s": 27, "As 4p": 26, "Nb 4d": 11, "In 5p": 8, "As 4s": 3, "the rest": 26}, "other_spins_edge_below_the_valence_band_top_eV": 0.98, "other_spins_edge_above_the_conduction_band_bottom_eV": 0.19, "top_and_bottom_have_opposite_spins": true}, "ground_state": {"method": "r²SCAN+rVV10", "program": "our DFT code", "energy_above_hull_meV_per_atom": 14, "magnetic_order": "ferromagnetic", "kind_of_order_is_decided_in_this_method": false}, "notes_on_the_results": {"notes": ["Part of Nb 4d lies far down, among the s bands, which pull its lower mark down to −7.9 eV, and can pull its centre too, which comes out at −3.08 eV, so neither is given as a value.", "Part of In 5p lies far down, among the s bands, which pull its lower mark down to −11.2 eV, and can pull its centre too, which comes out at −3.82 eV, so neither is given as a value.", "The highest energy at which Cs 5p holds most of the states is −9.74 eV, and the next band begins 3.25 eV above that.", "The remaining notes are on the crystal's structure and ground state.", "The magnetic order is undecided, since a rougher run with opposed spins, which are slight within the atomic spheres, ended near or below parallel spins and wasn't followed up.", "In r²SCAN+rVV10, a gap as narrow as this crystal's is often half the real one, or less."]}, "run_times": {"this_property": ["Our DFT code, r²SCAN+rVV10 single point with density of states (31 atoms, 48 k-points, 196-point k-mesh for the density of states, spin-polarised): 11 min on 16 vCPUs (AMD EPYC)."]}}